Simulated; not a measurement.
{"formula": "Pd4Pt7Sb", "space_group": "C2/m", "property": "Bader charges", "method": {"name": "r²SCAN, with Bader's analysis of the density", "program": "our DFT code", "known_error": "In our tests on over 100 crystals, our DFT code's and VASP's mean charges of an element differed by 0.01 e in the median, and by about 0.3 e at most, in perchlorates, where our DFT code's match a calculation with all the electrons."}, "notes": ["Sites are numbered by element in the order of the structure's list, and are given only where an element's atoms differ by 0.05 e or more.", "A Bader charge is not an oxidation state: in a salt it's usually smaller, and in an alloy it also counts how the atoms share the space.", "Our own script averages the atoms' charges, and gives any maximum of the density on a bond between two like atoms of a non-metal or metalloid to those atoms.", "Electrons between the atoms, as in an electride, count as an atom's unless the density has a maximum there.", "The values leave out spin–orbit coupling."], "caution": "The crystal's structure or ground state is in some doubt; see the notes after the results.", "structure": {"cell": {"a": 8.843, "b": 3.988, "c": 11.159, "beta": 108.9}, "sites": [["Pd", "4i", 0.3281, 0, 0.3296], ["Pd", "4i", 0.3307, 0, 0.0837], ["Pt", "2a", 0, 0, 0], ["Pt", "4i", 0.0041, 0, 0.7521], ["Pt", "4i", 0.3366, 0, 0.586], ["Pt", "4i", 0.3402, 0, 0.8385], ["Sb", "2c", 0, 0, 0.5]], "relaxed_in": "r²SCAN", "starting_structure": "a calculated one from the Alexandria database"}, "values": {"mean_charges_e": {"Pd": 0.07, "Pt": -0.18, "Sb": 0.99}, "charges_of_unlike_sites_e": {"Pd1": 0.02, "Pd2": 0.13, "Pt1": -0.08, "Pt2": -0.17, "Pt3": -0.32, "Pt4": -0.11}, "mean_basin_volumes_Å3": {"Pd": 14.1, "Pt": 16.4, "Sb": 15.0}}, "ground_state": {"method": "r²SCAN", "program": "our DFT code", "energy_above_hull_meV_per_atom": 47, "magnetic_order": "antiferromagnetic", "kind_of_order_is_decided_in_this_method": false}, "notes_on_the_results": {"notes": ["The remaining notes are on the crystal's structure and ground state.", "The magnetic order is undecided, since the lowest states are too close to rank with confidence. DFT often gives a metal weak moments that the real one lacks, so this one's may not be real.", "The moments vanish in a run with spin–orbit coupling, so the magnetic order that is given may exist only without it."]}, "run_times": {"this_property": ["Our DFT code, r²SCAN single point with Bader charges (24 atoms, 392 k-points, spin-polarised): 1.9 min on 16 vCPUs (AMD EPYC)."]}}